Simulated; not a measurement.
{"formula": "Nb2Fe3Ru", "space_group": "P6_3/mmc", "property": "Bader charges", "method": {"name": "r²SCAN, with Bader's analysis of the density", "program": "our DFT code", "known_error": "In our tests on over 100 crystals, our DFT code's and VASP's mean charges of an element differed by 0.01 e in the median, and by about 0.3 e at most, in perchlorates, where our DFT code's match a calculation with all the electrons."}, "notes": ["A Bader charge is not an oxidation state: in a salt it's usually smaller, and in an alloy it also counts how the atoms share the space.", "Our own script averages the atoms' charges, and gives any maximum of the density on a bond between two like atoms of a non-metal or metalloid to those atoms.", "Electrons between the atoms, as in an electride, count as an atom's unless the density has a maximum there.", "The remaining notes are on the crystal's structure and ground state.", "r²SCAN puts the magnetic metals Cr, Fe and Co too low in energy beside many of their compounds, so one that has been made can seem unstable, most of all where that element is among its competing phases.", "r²SCAN can give a metal moments that are too large, or that the real one lacks, and can choose the wrong order."], "values": {"mean_charges_e": {"Nb": 0.94, "Fe": -0.22, "Ru": -1.22}, "mean_basin_volumes_Å3": {"Nb": 14.8, "Fe": 12.5, "Ru": 17.8}}, "structure": {"cell": {"a": 4.896, "c": 8.168}, "sites": [["Nb", "4f", "1/3", "2/3", 0.0579], ["Fe", "6h", 0.8281, 0.6562, 0.25], ["Ru", "2a", 0, 0, 0]], "relaxed_in": "r²SCAN", "starting_structure": "a calculated one from the Alexandria database"}, "ground_state": {"method": "r²SCAN", "program": "our DFT code", "energy_above_hull_meV_per_atom": 54, "magnetic_order": "antiferromagnetic"}, "run_times": {"this_property": ["Our DFT code, r²SCAN single point with Bader charges (12 atoms, 600 k-points, spin-polarised): 60 s on 16 vCPUs (AMD EPYC)."]}}